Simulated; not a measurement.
{"formula": "ThSi2", "space_group": "P6/mmm", "property": "relaxed structure and ground state", "method": {"name": "r²SCAN+rVV10", "program": "dft", "spin_orbit_shift_from": {"band gap": "r²SCAN+rVV10+SOC", "formation energy": "r²SCAN+rVV10+SOC"}, "in_general": "The crystal is relaxed with density functional theory in a plane-wave PAW code, using r²SCAN+rVV10, with spin. That is r²SCAN, a meta-GGA functional, with the nonlocal rVV10 term for dispersion forces. DFT starts from a learned potential's guess (PET-MAD or PET-OMat) where that lies near the starting structure, and from the starting structure too where the guess goes far. A few collinear magnetic orders are tried wherever a moment survives, and the relaxation keeps the starting symmetry unless such an order lowers it. All this is at 0 K, for perfectly ordered crystals, without zero-point energy, spin–orbit coupling or a Hubbard U.", "caveats": ["Real samples usually lack some of their Si. This is the ideal structure, with none missing."]}, "notes": ["Thorium has no stable isotope, so this crystal is radioactive."], "values": {"volume_Å3_per_atom": 20.27, "density_g_per_cm3": 7.87, "formation_energy_eV_per_atom": -0.647, "cohesive_energy_eV_per_atom": 5.98, "band_gap_eV": 0.0, "formation_energy_with_spin_orbit_eV_per_atom": -0.645, "band_gap_with_spin_orbit_eV": 0.0, "magnetic_order": "none"}, "structure": {"cell": {"a": 4.103, "c": 4.17}, "sites": [["Th", "1a", 0, 0, 0], ["Si", "2d", "1/3", "2/3", 0.5]], "relaxed_in": "r²SCAN+rVV10", "starting_structure": "a measured one from the Crystallography Open Database", "before_relaxation": {"space_group": "P6/mmm", "cell": {"a": 4.136, "c": 4.126}, "sites": [["Th", "1a", 0, 0, 0], ["Si", "2d", "1/3", "2/3", 0.5]]}}, "measured": ["Measured at an unlisted temperature: a = 4.136 Å and c = 4.126 Å (Brown, Acta Crystallographica 14, 860, 1961; COD 2310354). The relaxed volume is 0.5% smaller."], "notes_on_the_results": {"notes": ["Relaxed ThSi₂: space group P6/mmm, 3 atoms in the primitive cell, 20.27 Å³ per atom, 7.87 g/cm³", "Neighbours: Th has 12 Si at 3.16 Å. Si has 3 Si at 2.37 Å and 6 Th at 3.16 Å.", "Formation energy: −0.647 eV per atom, from fcc Th (space group Fm-3m) and Si (space group Fd-3m).", "Cohesive energy: 5.98 eV per atom, from free atoms. The elements' own are Th 6.35, Si 4.82. Th's measured enthalpy of sublimation is 6.2 eV (the OECD NEA's Chemical Thermodynamics). The method's error in an element's own can carry over to a compound's. The calculated values leave out spin–orbit coupling, which lowers the cohesive energy of this crystal by 0.02 eV per atom, to 5.96. That estimate combines the change in its formation energy with those in the elements' own cohesive energies.", "Magnetism: no moments. No lower state came from starting with parallel or opposed spins.", "Band gap (r²SCAN+rVV10): none, so it is a metal. The density of states at the Fermi level, averaged over about 0.1 eV, is 0.43 per eV per atom.", "In r²SCAN+rVV10 it is a metal with spin–orbit coupling and without it. The coupling hardly changes the density of states at the Fermi level.", "In r²SCAN+rVV10 the coupling raises the formation energy by 0.002 eV per atom, to −0.645."]}, "run_times": {"this_calculation": ["r²SCAN+rVV10 single point, 10 runs: from 4 s (3 atoms, 9×9×9 k-mesh, light settings) to 16 s (6 atoms, 450 k-points, spin-polarised, light settings) on 4 vCPUs (Intel Xeon), summing to 73 s.", "r²SCAN+rVV10 single point (6 atoms, 500 k-points, spin-polarised, light settings): 6 s on 16 vCPUs (AMD EPYC).", "r²SCAN+rVV10 relaxation (3 atoms, 9×9×9 k-mesh, 6 steps): 9 s on 4 vCPUs (Intel Xeon).", "r²SCAN+rVV10 relaxation (3 atoms, 16×16×16 k-mesh, 5 steps): 10 s on 16 vCPUs (Intel Xeon).", "r²SCAN+rVV10 single point with band energies (3 atoms, 10×10×10 k-mesh, bands at 278 k-points): 6 s on 4 vCPUs (Intel Xeon).", "r²SCAN+rVV10 single point with density of states (3 atoms, 14×14×14 k-mesh): 7 s on 4 vCPUs (Intel Xeon).", "r²SCAN+rVV10+SOC single point with density of states (3 atoms, 14×14×14 k-mesh): 9 s on 16 vCPUs (Intel Xeon).", "Together these used 13 vCPU-minutes."]}}